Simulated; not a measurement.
{"material": "P-3m1 Sc₂C(01-11) on Pm-3m HoMg(110)", "family": "joints between two conductors", "design": {"substrate": "HoMg", "film": "Sc2C", "fit": 1}, "method": "One abrupt interface between two stoichiometric slabs in vacuum, at 0 K, with the film strained to the substrate. Indices are on the axes of each space group's standard setting. Each crystal was relaxed beforehand in r²SCAN+rVV10 in VASP. The learned potential PET-MAD ranked its faces and endings, and with D3 chose the arrangement, and but for magnetic metals and some other magnets set the film's thinning and inner displacements and each slab's far face, which DFT holds as they are. r²SCAN+rVV10 in our DFT code (PAW, 480 eV, dipole correction) relaxed up to 6 Å on each side of the interface, and the same atoms of each slab alone, for up to three pairs of endings. The values are those of the pair with the highest work of separation less the cost of its two cuts, which is the potential's less what the bare slabs gain in DFT.", "check_against_measurements": {"summary": "The works were compared with published values for 30 pairs. The 6 pairs of solid elements, whose values rest on estimated surface energies, were 0.27 J/m² off (root mean square), but the 24 of a metal on a carbide, nitride or boride, mostly measured as liquid drops and then raised by 28% (the median by which the solid metals' calculated surface energies exceed their liquids' measured surface tensions), were 1.3 J/m² too high on average, and their differences hardly beat predicting none (1.15 against 1.26 J/m²). The work functions of 41 faces, nearly all of elements, were 0.31 eV off, and 0.11 eV too low on average. Works between other compounds, and the distance, are unchecked. About a fifth of the library was added after this comparison: most of its magnets, ordered alloys and semimetals, every crystal of over 24 atoms, and those with Pr, Nd or a noble gas.", "properties": {"work of separation": {"bar": "missed, with an error in a change of 1.18 J/m², against a bar of 0.45 and 1.44 for predicting no change", "least_change_taken_as_resolved": "1.45 J/m²"}, "contact potential": {"bar": "missed, with an error in a change of 0.41 eV, against a bar of 0.30 and 0.82 for predicting no change", "least_change_taken_as_resolved": "0.45 eV"}}}, "known_limit": "Where our DFT code holds a lanthanide's 4f shell in the core, it uses pslibrary's PAW files with an added f projector. That projector was set by agreement with VASP, so a repeat in VASP isn't wholly independent.", "warnings": ["The 4f electrons of Ho are held in the core, as for a trivalent atom, by pslibrary's PAW files with an added f projector that was set by agreement with VASP.", "Nothing tests how far the two crystals would react in time, or whether this interface could be grown. Other faces, endings or oxygen contents can give very different values."], "substrate": {"formula": "HoMg", "space_group": "Pm-3m", "lattice_lengths_A": [3.764, 3.764, 3.764], "face": "(110)", "cells_in_the_ending": 1, "outer_planes_before_relaxing": "HoMg, HoMg at 2.7 Å", "on_the_relaxed_bare_face": "each element's outermost atom lies at a depth of 0.0 Å for Mg and 0.3 Å for Ho", "bare_work_function_eV": 3.78}, "film": {"formula": "Sc2C", "space_group": "P-3m1", "lattice_lengths_A": [3.322, 3.322, 5.645], "face": "(01-11)", "cells_in_the_ending": 1, "outer_planes_before_relaxing": "ScC, Sc at 0.6 Å, ScC at 2.7 Å", "on_the_relaxed_bare_face": "each element's outermost atom lies at a depth of 0.0 Å for Sc and 0.3 Å for C", "note": "The lattice lengths are the unstrained crystal's, and the bare levels the strained film's.", "bare_work_function_eV": 3.23}, "fit": "5 cells of Sc₂C(01-11) on 5 of HoMg(110), with [1-213] along [1-11], in 100.2 Å² and 125 atoms; the film is strained by −0.4% and −4.4% in the plane and +1.4% along its normal", "values": {"work_of_separation_J_per_m2": 2.03, "shortest_distance_across_A": 2.31, "contact_potential_eV": -0.55}, "standard_errors": {}, "definitions": {"work_of_separation_J_per_m2": "The energy to part the interface into two relaxed slabs, with the film still strained.", "shortest_distance_across_A": "The shortest distance between an atom of the substrate and one of the film.", "contact_potential_eV": "The film's work function less the substrate's, on the bare faces that join."}, "search": ["the learned potential PET-MAD, with D3's dispersion, relaxed 32 placings, and has a work of separation of 2.12 J/m² for this one", "HoMg ends, before relaxing and in one cell of its face, in HoMg, HoMg at 2.7 Å", "Sc₂C ends, before relaxing and in one cell of its face, in ScC, Sc at 0.6 Å, ScC at 2.7 Å", "the potential has no spin, and was given Y in place of Ho"], "other_endings": [], "bonding": "shortest distance across 2.31 Å (C–Mg, the film's atom first); contacts within 1.17 times their covalent radii and 0.7 Å of both atoms' shortest: C–Mg 2.0 per nm² at 2.31–2.46 Å, C–Ho 3.0 per nm² at 2.38–2.44 Å, Sc–Mg 8.0 per nm² at 2.97–3.52 Å, Sc–Ho 6.0 per nm² at 3.12–3.68 Å", "structure": {"cell_A": [[3.764, 5.323, 0.0], [-11.291, 10.645, 0.0], [0.0, 0.0, 38.4]], "symbols": "Ho Mg Ho Mg Ho Mg Ho Mg Ho Mg Ho Mg Ho Mg Ho Mg Ho Mg Ho Mg Ho Mg Ho Mg Ho Mg Ho Mg Ho Mg Ho Mg Ho Mg Ho Mg Ho Mg Ho Mg Ho Mg Ho Mg Ho Mg Ho Mg Ho Mg Sc C Sc Sc C Sc Sc C Sc Sc C Sc Sc C Sc Sc C Sc Sc C Sc Sc C Sc Sc C Sc Sc C Sc Sc C Sc Sc C Sc Sc C Sc Sc C Sc Sc C Sc Sc C Sc Sc C Sc Sc C Sc Sc C Sc Sc C Sc Sc C Sc Sc C Sc Sc C Sc Sc C Sc Sc C Sc", "substrate_atoms": 50, "positions_from_the_learned_potential_A": [[-7.53, 10.63, 7.44], [-5.65, 13.3, 7.29], [-7.53, 13.3, 9.97], [-5.65, 10.65, 10.06], [-7.53, 10.65, 12.7], [-5.65, 13.31, 12.7], [-7.54, 13.35, 15.28], [-5.73, 10.68, 15.46], [-7.83, 10.3, 18.22], [-5.9, 12.93, 17.89], [-3.76, 5.31, 7.44], [-1.88, 7.97, 7.29], [-3.77, 7.98, 9.97], [-1.88, 5.32, 10.06], [-3.76, 5.32, 12.7], [-1.88, 7.98, 12.7], [-3.76, 7.97, 15.46], [-1.76, 5.31, 15.5], [-3.91, 5.02, 17.92], [-2.35, 7.82, 18.42], [-3.76, 10.63, 7.44], [-5.65, 7.97, 7.29], [-7.53, 7.98, 9.97], [-1.88, 10.65, 10.06], [-3.76, 10.65, 12.7], [-5.65, 7.98, 12.7], [-7.5, 7.98, 15.43], [-5.65, 5.32, 15.21], [-3.64, 10.77, 17.89], [-5.45, 8.1, 18.26], [-7.53, 15.96, 7.44], [-9.41, 13.3, 7.29], [-0.0, 2.66, 9.97], [-9.41, 10.65, 10.06], [0.0, 0.0, 12.7], [1.88, 2.66, 12.7], [-0.01, 2.6, 15.31], [-9.38, 10.67, 15.39], [-0.01, 0.05, 18.2], [-9.35, 13.32, 18.01], [-0.0, 5.31, 7.44], [-1.88, 2.65, 7.29], [-0.0, 7.98, 9.97], [1.88, 5.32, 10.06], [0.0, 5.32, 12.7], [-1.88, 2.66, 12.7], [0.01, 8.03, 15.38], [1.83, 5.28, 15.4], [0.3, 6.04, 18.22], [-1.34, 3.23, 18.11], [-2.52, 8.14, 31.11], [-4.5, 7.35, 30.78], [-3.51, 5.35, 30.6], [-4.46, 7.44, 28.54], [-3.47, 5.42, 28.34], [-1.72, 9.82, 28.07], [-3.37, 5.6, 26.08], [-1.64, 10.0, 25.77], [-0.66, 8.01, 25.46], [-1.53, 10.18, 23.49], [-0.56, 8.16, 23.18], [-2.57, 7.24, 22.98], [-0.49, 8.22, 20.87], [0.45, 6.17, 20.65], [-4.62, 6.48, 20.66], [-5.53, 9.21, 31.11], [-7.51, 8.42, 30.78], [-6.52, 6.42, 30.6], [-7.47, 8.5, 28.54], [-6.48, 6.49, 28.34], [-4.74, 10.88, 28.07], [-6.38, 6.66, 26.08], [-4.65, 11.06, 25.77], [-3.67, 9.08, 25.46], [-4.52, 11.29, 23.48], [-3.56, 9.27, 23.19], [-5.58, 8.36, 22.96], [-3.45, 9.35, 20.92], [-2.54, 7.29, 20.68], [-7.53, 7.66, 20.43], [-8.54, 10.27, 31.11], [-6.75, 14.8, 30.78], [-5.77, 12.8, 30.6], [-6.72, 14.89, 28.54], [-5.73, 12.88, 28.34], [-7.75, 11.95, 28.07], [-5.63, 13.05, 26.08], [-7.66, 12.13, 25.77], [-6.68, 10.14, 25.46], [-7.57, 12.34, 23.49], [-6.56, 10.36, 23.2], [-8.56, 9.42, 22.9], [-6.38, 10.54, 20.96], [-5.51, 8.5, 20.66], [-6.73, 13.95, 20.55], [-0.26, 0.69, 31.11], [1.53, 5.22, 30.78], [-8.78, 13.87, 30.6], [1.56, 5.31, 28.54], [-8.74, 13.94, 28.34], [0.53, 2.37, 28.07], [-8.64, 14.11, 26.08], [0.62, 2.55, 25.77], [-9.69, 11.21, 25.46], [0.69, 2.73, 23.49], [-9.58, 11.38, 23.21], [3.47, 5.1, 22.97], [-9.53, 11.58, 20.94], [-8.47, 9.67, 20.53], [1.49, 4.24, 20.63], [0.49, 7.08, 31.11], [-1.48, 6.29, 30.78], [-0.5, 4.29, 30.6], [-1.45, 6.37, 28.54], [-0.46, 4.36, 28.34], [-2.48, 3.43, 28.07], [-0.36, 4.53, 26.08], [-2.39, 3.61, 25.77], [-1.41, 1.63, 25.46], [-2.3, 3.77, 23.48], [-1.32, 1.76, 23.19], [0.43, 6.15, 22.98], [-1.29, 1.86, 20.91], [3.51, 5.22, 20.64], [-1.62, 5.3, 20.65]], "relaxed_positions_A": [[-7.53, 10.63, 7.44], [-5.65, 13.3, 7.29], [-7.53, 13.3, 9.97], [-5.65, 10.65, 10.06], [-7.53, 10.65, 12.7], [-5.65, 13.31, 12.7], [-7.51, 13.34, 15.23], [-5.72, 10.69, 15.43], [-7.85, 10.37, 18.21], [-5.85, 12.96, 17.8], [-3.76, 5.31, 7.44], [-1.88, 7.97, 7.29], [-3.77, 7.98, 9.97], [-1.88, 5.32, 10.06], [-3.76, 5.32, 12.7], [-1.88, 7.98, 12.7], [-3.73, 7.97, 15.47], [-1.72, 5.33, 15.51], [-3.96, 4.94, 17.82], [-2.4, 7.77, 18.44], [-3.76, 10.63, 7.44], [-5.65, 7.97, 7.29], [-7.53, 7.98, 9.97], [-1.88, 10.65, 10.06], [-3.76, 10.65, 12.7], [-5.65, 7.98, 12.7], [-7.48, 8.0, 15.44], [-5.67, 5.36, 15.19], [-3.65, 10.78, 17.83], [-5.48, 8.13, 18.2], [-7.53, 15.96, 7.44], [-9.41, 13.3, 7.29], [-0.0, 2.66, 9.97], [-9.41, 10.65, 10.06], [0.0, 0.0, 12.7], [1.88, 2.66, 12.7], [-0.05, 2.53, 15.26], [-9.37, 10.66, 15.37], [0.01, 0.15, 18.16], [-9.29, 13.36, 17.92], [-0.0, 5.31, 7.44], [-1.88, 2.65, 7.29], [-0.0, 7.98, 9.97], [1.88, 5.32, 10.06], [0.0, 5.32, 12.7], [-1.88, 2.66, 12.7], [0.02, 8.06, 15.3], [1.8, 5.23, 15.39], [0.45, 6.33, 18.21], [-1.15, 3.41, 18.08], [-2.5, 8.02, 31.17], [-4.47, 7.23, 30.83], [-3.49, 5.23, 30.65], [-4.44, 7.31, 28.59], [-3.45, 5.3, 28.39], [-1.7, 9.7, 28.12], [-3.35, 5.47, 26.14], [-1.61, 9.87, 25.83], [-0.63, 7.89, 25.51], [-1.54, 10.1, 23.55], [-0.57, 8.11, 23.22], [-2.6, 7.21, 22.97], [-0.51, 8.27, 20.9], [0.46, 6.25, 20.59], [-4.61, 6.5, 20.52], [-5.51, 9.08, 31.17], [-7.48, 8.29, 30.83], [-6.5, 6.29, 30.65], [-7.45, 8.38, 28.59], [-6.46, 6.36, 28.39], [-4.71, 10.76, 28.12], [-6.36, 6.54, 26.14], [-4.63, 10.94, 25.83], [-3.65, 8.95, 25.51], [-4.54, 11.2, 23.54], [-3.57, 9.21, 23.22], [-5.59, 8.3, 22.95], [-3.47, 9.37, 20.93], [-2.53, 7.34, 20.7], [-7.56, 7.66, 20.36], [-8.52, 10.15, 31.17], [-6.73, 14.68, 30.83], [-5.75, 12.68, 30.65], [-6.7, 14.77, 28.59], [-5.71, 12.75, 28.39], [-7.72, 11.83, 28.12], [-5.61, 12.92, 26.14], [-7.64, 12.0, 25.83], [-6.66, 10.02, 25.51], [-7.58, 12.26, 23.54], [-6.57, 10.29, 23.22], [-8.58, 9.37, 22.9], [-6.4, 10.53, 20.98], [-5.54, 8.5, 20.63], [-6.75, 13.98, 20.45], [-0.24, 0.57, 31.17], [1.55, 5.1, 30.83], [-8.76, 13.74, 30.65], [1.58, 5.19, 28.59], [-8.72, 13.82, 28.39], [0.56, 2.24, 28.12], [-8.62, 13.99, 26.14], [0.64, 2.42, 25.83], [-9.67, 11.08, 25.51], [0.69, 2.65, 23.53], [-9.6, 11.31, 23.22], [3.43, 5.07, 22.93], [-9.53, 11.6, 20.95], [-8.48, 9.69, 20.48], [1.49, 4.3, 20.49], [0.51, 6.96, 31.17], [-1.46, 6.16, 30.83], [-0.48, 4.16, 30.65], [-1.43, 6.25, 28.59], [-0.44, 4.23, 28.39], [-2.46, 3.31, 28.12], [-0.34, 4.41, 26.14], [-2.37, 3.49, 25.83], [-1.39, 1.5, 25.51], [-2.31, 3.7, 23.54], [-1.34, 1.7, 23.22], [0.4, 6.13, 22.94], [-1.28, 1.91, 20.92], [3.51, 5.27, 20.58], [-1.6, 5.37, 20.51]], "largest_force_eV_per_A": 0.076}, "run_times": ["structure search with the learned potential PET-MAD and D3 (125 atoms): 178 s on 16 vCPUs (AMD EPYC).", "r²SCAN+rVV10 relaxation of a slab in our DFT code, 3 runs (50 to 125 atoms): 99 to 610 s each on 16 vCPUs (AMD EPYC, Intel Xeon).", "r²SCAN+rVV10 single point of a slab in our DFT code, 3 runs (50 to 125 atoms): 23 to 286 s each on 16 vCPUs (AMD EPYC, Intel Xeon)."]}